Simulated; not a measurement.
{"formula": "Lu2SiO5", "space_group": "C2/c", "property": "point defect", "of": {"defect": "Cl on O's site", "site": ["O", "8f", 0.0177, 0.0969, 0.8976]}, "method": {"name": "r²SCAN supercell at one k-point, searched from several starting structures in PBEsol, relaxed in VASP, given its energies by single points in our DFT code, corrected for its size, and set against HSE06's band edges", "program": "VASP 6.6.1 for the supercells' structures, with our DFT code for their energies, our DFT code for the band edges and the permittivity, and pydefect 0.10.1 for the correction", "known_error": "Twenty donors' levels were 0.15 eV from measured ones on average, but the seven deeper than 0.1 eV were 0.4 off and the worst 1.4; formation energies were 0.5 eV off for Schottky and Frenkel pairs, nearly all in halides, and a like calculation of neutral oxygen vacancies was 0.8 eV off. All those tests but the oxygen vacancies' had VASP's energies for the supercells, and not our DFT code's. The cells weren't relaxed again in our DFT code, which would usually change the energies only slightly."}, "notes": ["The remaining notes are on the crystal's structure and ground state.", "The gap in r²SCAN is typically 20 to 30% too narrow, by our tests."], "caution": "Some of these results are doubtful; see the notes after them.", "values": {"host_band_gap_eV": 6.25, "stable_charges": null, "transition_levels": [{"charges": "+1/0", "above_valence_band_eV": null, "below_conduction_band_eV": null}, {"charges": "0/-1", "above_valence_band_eV": null, "below_conduction_band_eV": null}], "formation_energy_with_fermi_level_at_valence_band_top_eV": {"+1": -2.67, "0": null, "-1": 8.79}, "formation_energy_with_fermi_level_in_mid_gap_eV": 0.45, "growth_for_these_energies": {"favours_the_defect": "most", "chemical_potentials_from_elements_at_0_K_eV": {"Cl": -2.71, "O": -4.69}, "in_equilibrium_with": ["elemental Si", "solid LuOCl (structure by analogy)", "solid Lu₂Si₂O₇ from the Materials Project"]}, "unpaired_electrons": {"+1": 0, "0": 1, "-1": 0}}, "structure": {"cell": {"a": 14.256, "b": 6.641, "c": 10.225, "beta": 122.16}, "sites": [["Lu", "8f", 0.0371, 0.2438, 0.4675], ["Lu", "8f", 0.1408, 0.1225, 0.8371], ["Si", "8f", 0.1823, 0.4076, 0.3067], ["O", "8f", 0.0177, 0.0969, 0.8976], ["O", "8f", 0.0889, 0.4918, 0.1367], ["O", "8f", 0.1203, 0.2108, 0.325], ["O", "8f", 0.2018, 0.1502, 0.6769], ["O", "8f", 0.202, 0.4281, 0.9367]], "relaxed_in": "r²SCAN", "starting_structure": "a measured one from the Crystallography Open Database"}, "ground_state": {"method": "r²SCAN", "program": "our DFT code", "energy_above_hull_meV_per_atom": 0, "magnetic_order": "none"}, "notes_on_the_results": {"notes": ["Charges from +1 to −1 were calculated, in a supercell of 96 atoms whose images lie 10.2 Å apart. There, at one mean-value k-point, away from Γ, VASP relaxed 13 defect structures with PBEsol, and then, with r²SCAN, the best at each charge that the defect held. A relaxation stops, often at its first step in the second functional, once it is predicted to gain under 4 meV more in the first or 8 meV in the second, and that gain is counted. One that runs out of steps may have up to 50 meV left. The size correction (after Kumagai and Oba) uses a static permittivity of 9.4 to 12.2 by axis. Of three sites it is on the one that is lowest at a charge of +1, by 1.14 and 1.44 eV in PBEsol. Its other charges were started only there, and on another site its levels may differ. Of the five sites that O has, only three were calculated.", "Aligned by the mean electrostatic potential, HSE06's valence-band top lies 0.91 eV below r²SCAN's, and its conduction-band bottom 0.32 eV above r²SCAN's, whose gap is 5.02 eV with the supercell's settings. Unless it is said below, a deep level stays put while those edges move, so its depth changes by that edge's shift.", "The formation energies and levels are from single points in our DFT code with r²SCAN, at the same k-point, on the structures that VASP relaxed: the perfect cell's and the defect's at charges of +1, 0 and −1, and also as the trapped electron distorts it. The elements' energies are our DFT code's too, as the chemical potentials are. The structures, the spins, the orbitals that decide which states count and the relaxation that follows a capture are VASP's. So are r²SCAN's own gap and band edges above.", "The charges' crossing (+1/−1) lies 5.73 eV above the valence-band top.", "At a charge of +1, it has 4 Lu at 2.56 to 2.79 Å and 7 O at 2.85 to 3.10 Å, where O had 4 Lu at 2.15 to 2.34 Å and 6 O at 2.72 to 3.12 Å, and lies 0.5 Å off the site. At a charge of −1, it has 4 Lu at 2.57 to 2.80 Å and 8 O at 2.90 to 3.11 Å, where O had 4 Lu at 2.15 to 2.34 Å and 6 O at 2.72 to 3.12 Å, and lies 0.6 Å off the site, and one O atom has moved 1.3 Å towards the defect's site. At a charge of 0 the defect has the localised electron. 36% of its orbital is on one Lu, with 19% in all on two more Lu nearby. The first Lu's 7 bonds to O, of 2.19 to 2.92 Å, change by between −0.07 and +0.51 Å, and its bond to Cl, of 2.56 Å, lengthens by 0.11 Å. The Lu moves 0.30 Å relative to those neighbours.", "The following capture's numbers are only for information, and aren't settled, since the energy of one of its two charges isn't. At a charge of 0 the defect can capture a hole from the valence-band top, which frees 5.45 eV. The atoms then move, by 6.3 amu^½ Å in mass-weighted distance, and give 1.26 eV to phonons, so the emission peaks at 4.19 eV. Of that relaxation, 0.32 eV is the correction for the cell's size, mostly for the ions' polarisation beyond it. The motion and its forces are only those within the cell. By the forces that set off that motion, the phonons' mean energy is 51 meV, and so the Huang–Rhys factor is 25. That makes the band 0.60 eV wide at half its height in the cold, and 0.69 eV at 300 K. The two states' parabolas cross 3.5 eV up, which is the classical barrier to capture without light. Any error in HSE06's gap passes into these energies.", "At a charge of −1 the extra electrons spread widely from each of the search's usual starting structures that settled in PBEsol, whose conduction band lies too low. So four distorted starting structures were relaxed again at a k-point where that band lies 0.77 eV higher. The lowest structure that kept those electrons localised was relaxed in r²SCAN at the usual k-point, and kept them there too.", "At a charge of 0 the electron is loosely trapped. In our tests such ones came out up to 1.1 eV deeper than in HSE06, so that charge's energy and levels aren't settled.", "These numbers aren't settled, and are only for information. The charges that came out stable are +1, 0 and −1. With the Fermi level at the valence-band top, the formation energy came out at 2.77 eV at a charge of 0. A localised carrier's energy is from an orbital of the distorted cell without it, and moves with its band edge from r²SCAN to HSE06. Counted from the valence-band top, the runs put the level (+1/0) at 5.45 eV and the level (0/−1) at 6.02 eV.", "Cl₂ and O₂ are taken as no richer than at 1000 K and 1 bar, and all else is at 0 K. With the Fermi level less than 2.67 eV above the valence-band top its energy is below zero, so it would form until it had pushed the Fermi level back. The supercell's shape and volume were held, and the strain around this Cl reaches its images, so the formation energies may be too high or too low.", "Only the nearest neighbours are listed, so longer bonds may be left out. HSE06 often makes so wide a gap too narrow, by a few tenths of an eV or, in the widest, by over 2 eV, so levels may lie further from one edge or both than is given, and one just inside the true gap may be missed. The edges' error also passes into the formation energies of charged states, and of those with a shallow or localised carrier.", "The remaining notes are on the crystal's structure and ground state.", "An estimate puts this formula's other structure higher. It rests on a stored DFT result in our DFT code's r²SCAN."]}, "run_times": {"this_property": ["Our DFT code, r²SCAN single point (32 atoms, 30 k-points): 24 s on 4 vCPUs (AMD EPYC).", "Our DFT code, HSE06 single point (32 atoms, 16 k-points): 1.9 min on 16 vCPUs (AMD EPYC).", "Our DFT code, r²SCAN single point with band energies (32 atoms, 60 k-points, bands at 4 k-points): 16 s on 16 vCPUs (AMD EPYC).", "Our DFT code, r²SCAN DFPT Γ-point phonons, permittivity and Born charges with their ground state (32 atoms, 30 k-points, further k-points of its own for the field's response): 1.9 min on 16 vCPUs (AMD EPYC).", "pydefect, finite-size charge corrections, 19 runs: 2 to 7 s each on 4 vCPUs, summing to 60 s.", "Our DFT code, r²SCAN single point, 5 runs (96 atoms, 1 k-point): from 35 s (charged cell) to 79 s (spin-polarised) on 4 vCPUs (Intel Xeon), summing to 4.3 min.", "Our DFT code, r²SCAN single point with band energies (32 atoms, 60 k-points, bands at 13 k-points): 49 s on 4 vCPUs (Intel Xeon).", "Its runs, timed or not, include those on the perfect crystal, and any on an element, but not those behind its hull of competing phases."]}}